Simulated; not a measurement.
{"formula": "Ni4Rh3", "space_group": "C2/m", "property": "relaxed structure and formation energy", "method": {"name": "r²SCAN", "program": "dft", "known_error": "On magnetic metals in our tests, it missed measured formation enthalpies by 0.08 eV per atom and volumes by 2% on average. Its competing phases and elements may have used any of our builds. Put on one zero, their energies agreed within 0.13 meV per atom in nine of ten, but about one magnetic run in fifty ended in another state."}, "notes": ["A learned potential took the relaxation's first steps, and DFT finished it. No distortion of lower symmetry was looked for, except any that an order of spins or orbitals brings, so the crystal may be unstable against one.", "The hull is built from a list of measured and predicted phases of these elements, in the same method. Most of those were relaxed by a learned potential and then loosely by DFT, which in a few left the potential's cell as it was.", "In our tests the cohesive energies of 22 transition metals missed by 0.4 eV per atom on average, and a compound carries its elements' errors in proportion.", "The states at the Fermi level are averaged over about 0.1 eV.", "A label such as Ni1 counts that element's sites, in the structure's order.", "The formation energy is relative to ferromagnetic fcc Ni and fcc Rh.", "Our list of phases has no other structure of this formula, so none was compared.", "The calculation leaves out spin–orbit coupling, which is strong on Rh, and can change or remove the moments, and with them the order and any gap.", "r²SCAN can give a metal moments that are too large, or that the real one lacks, and can choose the wrong order."], "values": {"formation_energy_eV_per_atom": 0.016, "energy_above_hull_meV_per_atom": 18, "cohesive_energy_eV_per_atom": 4.97, "band_gap_eV": 0.0, "states_at_fermi_level_per_eV_per_atom": 0.95, "unenhanced_sommerfeld_coefficient_mJ_per_K2_per_mol_of_atoms": 2.25, "density_g_per_cm3": 10.58, "volume_Å3_per_atom": 12.19, "magnetic_order": "ferromagnetic", "kind_of_order_is_decided_in_this_method": true, "net_moment_μB_per_formula_unit": 6.17, "dimensions_of_bonding": 3, "is_polar": false, "nearest_neighbours_Å": {"Ni–Rh": 2.51}, "neighbours": {"Ni1": "6 Rh (1 at 2.51, 2 at 2.58 and 3 at 2.59 Å) and 6 Ni (4 at 2.56, 1 at 2.59 and 1 at 2.63 Å) [cuboctahedron]", "Ni2": "7 Rh at 2.55 to 2.63 Å and 5 Ni (2 at 2.56, 1 at 2.59 and 2 at 2.61 Å) [cuboctahedron]", "Rh1": "8 Ni (6 at 2.58 and 2 at 2.59 Å) and 4 Rh at 2.62 Å [cuboctahedron]", "Rh2": "9 Ni at 2.51 to 2.63 Å and 3 Rh (1 at 2.57 and 2 at 2.62 Å) [cuboctahedron]"}, "lowest_mixture_of_other_formulas": [{"formula": "Ni4Rh", "space_group": "I4/m", "share_of_atoms": 0.714, "formation_energy_eV_per_atom": -0.002, "structure_is_from": "Alexandria"}, {"formula": "Rh", "share_of_atoms": 0.286}], "energy_above_that_mixture_meV_per_atom": 18}, "structure": {"cell": {"a": 8.126, "b": 3.643, "c": 5.824, "beta": 98.36}, "sites": [["Ni", "4i", 0.1451, 0, 0.4259], ["Ni", "4i", 0.2849, 0, 0.8544], ["Rh", "2a", 0, 0, 0], ["Rh", "4i", 0.425, 0, 0.2902]], "relaxed_in": "r²SCAN", "before_relaxation": {"source": "a calculated one from the Alexandria database", "space_group": "C2/m", "cell": {"a": 8.199, "b": 3.674, "c": 5.882, "beta": 98.68}, "sites": [["Ni", "4i", 0.1447, 0, 0.4268], ["Ni", "4i", 0.2849, 0, 0.8533], ["Rh", "2a", 0, 0, 0], ["Rh", "4i", 0.4255, 0, 0.2894]]}}, "notes_on_the_results": {"notes": ["The relaxed crystal is itself among the listed phases, one from Alexandria."]}, "run_times": {"relaxation_and_ground_state": ["The learned potential PET-OMat, first guess at the structure, which DFT may not use (7 atoms): 7 s on 4 vCPUs (AMD EPYC).", "r²SCAN single point, 17 runs (7 atoms): from 8 s (108 k-points, spin-polarised) to 35 s (400 k-points, spin-polarised, light settings) on 4 vCPUs (Intel Xeon), summing to 5.3 min.", "r²SCAN single point, 28 runs (spin-polarised): from 5 s (14 atoms, 225 k-points, light settings) to 60 s (14 atoms, 200 k-points, light settings) on 16 vCPUs, summing to 8.8 min.", "r²SCAN relaxation, 3 runs (spin-polarised): from 13 s (7 atoms, 480 k-points, 5 steps) to 1.7 min (28 atoms, 120 k-points, 6 steps) on 16 vCPUs (Intel Xeon), summing to 2.2 min.", "r²SCAN single point with band energies, 2 runs (7 atoms, 1,080 k-points, bands at 355 k-points, spin-polarised): 19 to 25 s each on 16 vCPUs (Intel Xeon).", "Together these used 3.5 vCPU-hours."]}}